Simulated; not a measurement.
{"formula": "La3IrAu", "space_group": "Cmcm", "property": "optical response and colour of a metal", "method": {"name": "r²SCAN", "program": "dft", "known_error": "In our tests on 21 metals, its reflectance near 633 nm missed the measured one by 4 percentage points in the median, but by 19 to 28 in copper, TiN and AuAl₂, and in an earlier test by 38 in VN."}, "notes": ["The spectrum is that of independent particles, without local fields or spin–orbit coupling. The free electrons' damping isn't calculated, but taken as 0.1 eV. The transitions between bands are smeared by 0.1 eV, and their lifetimes, which would smooth peaks and dips, are left out.", "A reflectance is a flat surface's at normal incidence, and the colour is that of its mirror reflection in daylight. They and ε are means over polarisations. The film is free-standing and has that mean ε, and the sunlight is AM1.5G. The sphere is far smaller than the wavelength, and a value for a range is a mean over photon energy. The dip is the lowest clear local minimum from 390 to 750 nm, and its place is only rough.", "r²SCAN puts the filled d bands of Au too high, so any transitions from them begin too low, in a true metal by some tenths of an eV. r²SCAN misplaces the f levels of La, so the transitions from or to them are unreliable.", "The lowest plasmon is taken as the first energy at which ε₁ rises through zero with an ε₂ under 2, or under 5 if that zero is sharp. The strongest peak of energy loss can lie far higher. Over 8 eV ε₁ often grazes zero, so the plasmon can be many eV wide, and another zero could have counted. Its energy hasn't been tested against measurement."], "structure": {"cell": {"a": 4.207, "b": 13.44, "c": 10.76}, "sites": [["La", "4c", 0, 0.0822, 0.25], ["La", "8f", 0, 0.3638, 0.0599], ["Ir", "4a", 0, 0, 0], ["Au", "4c", 0, 0.7497, 0.25]], "relaxed_in": "r²SCAN", "starting_structure": "a calculated one from the Alexandria database"}, "values": {"unscreened_plasma_energy_of_free_electrons_eV": 2.79, "least_unscreened_plasma_energy_over_polarisations_eV": 2.49, "polarisation_of_plasmon_and_onset": "along c", "lowest_plasmon_eV": 11.13, "interband_onset_eV": null, "reflectance_percent": {"450 nm": 32, "550 nm": 54, "633 nm": 62, "650 nm": 63}, "permittivity_at_633_nm": {"ε1": -8.4, "ε2": 13}, "dip_in_reflectance": {"wavelength_nm": 430, "reflectance_percent": 31}, "interband_ε2": {"0.5 eV": 72, "0.75 eV": 54, "1 eV": 39, "1.25 eV": 29, "1.5 eV": 25, "2 eV": 13, "3 eV": 7.7, "5 eV": 8.3}, "plasmonic_quality_−ε1/ε2_at_633_nm": 0.63, "colour_CIELAB": {"L*": 78, "a*": 3, "b*": 23, "C*": 23}, "sunlight_absorbed_by_an_opaque_piece_percent": 41, "daylight_through_a_10_nm_film_percent": 43, "width_of_hyperbolic_range_eV": 0.0, "absorption_of_a_small_sphere_in_water_um2_per_um3": {"400 to 700 nm": 24, "700 to 1350 nm": 5.3}, "mean_interband_ε2_from_800_to_2500_nm": 42}, "ground_state": {"method": "r²SCAN", "program": "dft", "energy_above_hull_meV_per_atom": 12, "magnetic_order": "none"}, "notes_on_the_results": {"notes": ["The free electrons' plasma energy is 2.79 eV (2.5 along a, 2.6 along b and 3.3 along c). The plasmon is given for light polarised along c, where the crystal conducts best. That polarisation's ε₁ first rises through zero at 2.46 eV, but with an ε₂ of 7.8 that is too damped to count as a plasmon. The lowest zero that is sharp, or has little loss, is the plasmon at 11.13 eV.", "Up to 8 eV, the mean ε₂ of the transitions between bands has a local peak of 13 at 3.6 eV. For light polarised along c, the ε₂ of the transitions between bands is already over 1 at 0.3 eV, the lowest energy that is looked at, so no onset is given. A clear window, in which it stays under 1 just above the plasmon, is looked for only where the plasmon lies under 5 eV.", "At 633 nm, depending on the polarisation, it reflects 68% along a, 61% along b and 58% along c, a contrast of 10 points.", "Between 0.5 and 5 eV, a small sphere of it in water absorbs with its most prominent peak at 2.42 eV, where its cross-section for each volume is 35 μm² per μm³ and ε is −3.4 + 6.1i for the polarisation that absorbs most. By 5 eV that cross-section has risen further, to 62. The sphere's plasmon needs ε₁ near −3.5 and a small ε₂.", "From 0.37 eV to 0.88 eV, ε₁ is negative for one polarisation and positive for another, and that is the widest of several such stretches. But to count as hyperbolic it has to be larger in size than ε₂ in both, and no such range is 0.05 eV wide. Within that stretch it comes nearest at 0.75 eV, where ε is 2.4 + 58i along a, 8.8 + 51i along b and −38 + 60i along c."]}, "run_times": {"this_property": ["r²SCAN single point with independent-particle optics (10 atoms, 192 k-points, 234 bands, k·p interpolation between the k-points): 4.8 min on 4 vCPUs (AMD EPYC)."]}}